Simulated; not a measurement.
{"formula": "ZrRuPtIn", "space_group": "I-4m2", "property": "Mössbauer parameters", "of": {"nucleus": "99Ru"}, "method": {"name": "r²SCAN", "program": "dft", "known_error": "In our tests its isomer shifts missed 11 measured ones by 0.06 mm/s on average, of a range of 1.9."}, "notes": ["The parameters are for atoms at rest. Velocities are for the γ ray of 89.4 keV. The coupling is eQVzz, for the excited level's tabulated quadrupole moment Q of +231 mb (Stone, IAEA, INDC(NDS)-0833, 2021).", "The isomer shift is against Ru metal, from the density at the nucleus by a straight line that is fitted to the measured shifts of 11 sites. Four of those are complex ions, which we calculated in salts of our own choice. We haven't compared this nucleus's calculated couplings with measured ones.", "Spin–orbit coupling is left out, which can move the gradients at and beside Pt and In. In our tests it moved some heavy elements' by next to nothing, and Bi's in Bi₂Se₃ by over half."], "values": {"sites": {"Ru": {"isomer_shift_mm_per_s": -0.5, "quadrupole_coupling_mm_per_s": 0.07, "Vzz_1e21_V_per_m2": 0.93, "asymmetry": 0, "Vzz_axis": "along c"}}}, "structure": {"cell": {"a": 4.356, "c": 7.27}, "sites": [["Zr", "2a", 0, 0, 0], ["Ru", "2c", 0, 0.5, 0.25], ["Pt", "2d", 0, 0.5, 0.75], ["In", "2b", 0, 0, 0.5]], "relaxed_in": "r²SCAN", "starting_structure": "a calculated one from the Alexandria database"}, "ground_state": {"method": "r²SCAN", "program": "dft", "energy_above_hull_meV_per_atom": 29, "magnetic_order": "none"}, "notes_on_the_results": {"notes": ["By Löwdin's projections, Ru's d orbitals hold 7.55 electrons, and dxy + dx²−y² − (dxz + dyz)/2 − dz² is −0.11, with z along the axis of Vzz. These counts move charge from anions to cations, so they compare only between sites with like neighbours, and to about 0.03 electron. A positive imbalance makes Vzz more positive, but uneven p orbitals, which aren't counted, often outweigh it."]}, "run_times": {"this_property": ["r²SCAN single point with electric field gradients (4 atoms, 15,552 k-points): 23 s on 16 vCPUs (AMD EPYC).", "r²SCAN single point with electric field gradients (4 atoms, 19×19×19 k-mesh): 42 s on 4 vCPUs (AMD EPYC).", "r²SCAN single point (4 atoms, 15×15×15 k-mesh): 36 s on 4 vCPUs (AMD EPYC).", "Together these used 11 vCPU-minutes."]}}